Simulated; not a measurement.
{"material": "amorphous SiO₂/largely crystalline HfO₂ with an oxide layer of 75% B and 25% Nb", "family": "dipole layers between amorphous silica and largely crystalline hafnia", "design": {"dopant": "Nb", "codopant": "B", "share": 75}, "added_cations_1e14_per_cm2": {"B": 5.44, "Nb": 1.81}, "method": "Learned potentials made this structure. NEP89 quenched the two films, and PET-MAD relaxed them, and then, with every mass set to 25 u, melted the middle of the stack at 5000 K, held it at 3200 K for 4.5 ps, cooled it to 1400 K in 9 ps and then to 100 K, and relaxed it. r²SCAN at 500 eV (PAW, Γ point, dipole correction) then relaxed it for up to 12 steps, towards 0.12 eV/Å. Atoms tagged 0 stayed where the potentials put them, and those tagged 2 moved as one body. The undoped stacks' and crystalline oxides' values were calculated beforehand in the DFT code, with the same PAW files. A threshold shift is the vacuum step of a blank, which is the same stack with a layer of HfO₂, less this stack's.", "check_against_measurements": "This method missed its check: for six elements, differences between mean shifts were 0.32 V off, where 0.25 was allowed and predicting no change gives 0.44. That supports a large change's direction, and not its size. The other quantities are unchecked. No measured shift was compared for B. No measured shift was compared for Nb.", "limits": "There is no silicon channel, gate metal or fixed charge, and the layer was put at the interface by hand. The potentials have no explicit long-range electrostatics. PET-MAD's energies favour large dipoles more than r²SCAN's do, so it probably exaggerates differences between layers. The slab's free faces can set its gap. The melt's height is fixed by an assumed volume for each oxide, which the added thickness mostly repeats.", "note": "This is one small glass. Its step scatters from glass to glass by 0.6 to 1.2 V, depending on the layer, so only the mean of many is a prediction. A state's shares are as the DFT code divides it among the atoms, and another division would give other shares.", "zero_of_the_shifts": "The blank only adds HfO₂ to HfO₂, which should shift nothing, yet its vacuum step lies 0.26 ± 0.05 V from that of the stack with no layer, for an unknown cause. So the zero of these shifts is unsure by about that much, and those from the blank were mostly more negative than the measured ones. This layer's mean shift is negative from the blank and positive from the stack with no layer, so the calculation doesn't show which way it moves a threshold.", "threshold_shift_of_all_cells_V": {"mean": -0.099, "standard_error": 0.079, "cells": 126, "mean_from_the_stack_with_no_layer": 0.168}, "r2SCAN": {"vacuum_step_hafnia_less_silica_eV": -2.144, "slab_gap_eV": 3.706, "highest_filled_state_shares": {"O": 0.95, "Si": 0.01, "Hf": 0.02, "Nb": 0.01, "B": 0.01}, "lowest_empty_state_shares": {"O": 0.39, "Si": 0.0, "Hf": 0.53, "Nb": 0.08, "B": 0.0}, "threshold_shift_V": 0.29, "largest_force_left_eV_per_angstrom": 0.069, "dopants": {"B": {"effective_coordination_number": 2.95, "oxygen_bond_angstrom": 1.369, "share_of_its_oxygens_on_Si": 0.13, "share_of_its_oxygens_on_Hf": 0.67}, "Nb": {"effective_coordination_number": 4.91, "oxygen_bond_angstrom": 1.92, "share_of_its_oxygens_on_Si": 0.27, "share_of_its_oxygens_on_Hf": 0.55}}, "Si_O_Si_bridges": 44, "oxygens_on_one_Si": 8, "O_O_bonds": 0}, "structure_from_the_learned_potentials": {"cell_angstrom": [10.5, 10.5, 29.0], "elements": "O O O O O O O O O O Si O O Si O Si O Si Si Si O O Si O Si Si O O O O O O O O O Si Si Si Si O O O O Si Si Si Si O O O O O O Si O Si Si Si O Si Si O O O Si O O O O O O O Hf O O Hf O O O Hf Hf O Hf O Hf Hf Hf Hf O Hf O O Hf O O O Hf Hf Hf O O O O O O O O O O O O Hf Hf O Hf Hf O O O Hf O O Hf O O O O O Hf O O O O O O Hf O O Hf O O O O Hf Nb O Nb O O O B B O B O O B O O B O O B O O O", "tags": "0000001010011001100101110011100000010111111100110101001010111010101111111112112222111122112121221122222111122212112212111111212121221221221122221111111111111111111111", "positions_angstrom": [[5.554, 1.892, 6.296], [6.562, 4.452, 5.788], [10.26, 9.547, 7.734], [0.335, 1.472, 8.853], [4.855, 10.169, 7.661], [3.696, 0.195, 5.32], [9.698, 4.247, 11.797], [0.95, 10.071, 5.407], [9.231, 6.884, 15.241], [6.982, 8.707, 7.762], [5.445, 3.518, 6.591], [5.444, 6.475, 15.02], [1.199, 8.204, 12.246], [2.313, 3.588, 6.224], [0.058, 5.784, 7.999], [3.334, 7.089, 9.333], [3.433, 7.32, 13.504], [0.138, 5.9, 6.385], [1.889, 1.726, 8.456], [5.0, 6.843, 13.491], [4.656, 7.613, 8.566], [1.874, 7.729, 8.83], [2.348, 7.078, 12.325], [8.096, 3.807, 9.652], [2.177, 0.62, 5.78], [10.296, 10.442, 9.062], [4.431, 3.743, 10.763], [3.429, 2.201, 12.425], [8.625, 1.89, 11.503], [8.821, 9.131, 5.703], [3.919, 3.954, 6.133], [5.776, 3.847, 8.181], [0.394, 7.495, 6.035], [2.238, 0.575, 7.389], [6.264, 9.827, 5.52], [5.847, 9.337, 11.777], [7.304, 8.705, 6.148], [0.845, 9.728, 11.81], [1.221, 6.218, 9.001], [2.466, 2.287, 14.898], [8.834, 10.454, 9.786], [6.167, 5.535, 10.17], [3.31, 7.159, 10.966], [3.101, 2.83, 10.986], [7.601, 5.665, 6.231], [6.919, 4.729, 8.985], [8.598, 0.281, 11.379], [5.896, 7.931, 12.633], [7.612, 5.646, 7.853], [2.764, 5.572, 8.942], [9.173, 5.46, 5.784], [7.238, 10.145, 11.953], [2.057, 3.175, 7.772], [10.387, 9.056, 6.191], [0.838, 9.852, 10.185], [5.102, 0.3, 6.177], [5.625, 4.617, 11.425], [5.566, 8.991, 8.527], [0.496, 5.955, 10.397], [9.125, 8.318, 15.921], [8.379, 3.454, 11.227], [7.103, 7.134, 5.694], [5.066, 5.455, 12.655], [1.957, 2.213, 5.358], [0.699, 4.815, 11.525], [1.336, 4.87, 5.874], [5.684, 9.285, 10.132], [6.963, 3.833, 11.94], [1.677, 3.627, 11.042], [1.547, 5.664, 12.646], [2.879, 1.764, 9.758], [4.614, 10.13, 12.48], [4.679, 2.186, 18.116], [8.74, 9.673, 19.48], [5.069, 1.453, 14.53], [1.307, 7.231, 22.147], [5.348, 3.09, 16.25], [3.197, 3.457, 17.758], [8.306, 5.865, 23.623], [10.057, 4.566, 23.252], [4.809, 1.982, 22.15], [4.809, 5.862, 23.619], [9.988, 5.216, 19.665], [9.05, 1.28, 17.681], [1.437, 10.386, 16.472], [6.855, 10.485, 19.652], [6.555, 9.815, 23.249], [6.56, 4.569, 23.25], [8.032, 8.27, 17.198], [7.981, 2.793, 18.295], [6.555, 8.342, 21.857], [8.109, 4.271, 16.994], [1.306, 1.98, 22.152], [10.084, 3.252, 18.925], [1.306, 8.671, 23.672], [8.305, 0.613, 23.627], [9.518, 5.033, 15.928], [10.147, 0.938, 19.315], [10.055, 9.816, 23.25], [3.058, 3.092, 21.866], [10.057, 3.092, 21.864], [8.304, 8.672, 23.669], [4.81, 3.422, 23.677], [3.592, 6.04, 17.628], [1.038, 7.234, 19.946], [4.92, 7.048, 19.969], [10.481, 8.735, 16.813], [4.803, 0.613, 23.622], [10.057, 8.342, 21.86], [3.057, 8.343, 21.86], [6.499, 1.254, 18.153], [8.306, 7.23, 22.145], [2.883, 6.426, 19.374], [8.43, 6.951, 19.962], [4.806, 7.23, 22.146], [3.058, 4.566, 23.252], [0.943, 9.798, 18.936], [1.308, 5.861, 23.621], [1.483, 1.63, 20.034], [4.939, 5.198, 16.483], [8.126, 4.348, 19.809], [9.946, 6.262, 17.978], [9.991, 8.188, 18.826], [9.82, 10.136, 12.24], [8.308, 3.423, 23.677], [5.741, 4.113, 18.615], [10.054, 5.813, 21.665], [3.394, 8.457, 18.879], [8.307, 1.98, 22.152], [1.547, 4.794, 19.37], [1.306, 3.42, 23.68], [3.049, 0.564, 21.666], [8.219, 1.633, 20.096], [3.057, 5.815, 21.666], [10.052, 0.564, 21.667], [2.955, 0.007, 19.646], [4.806, 8.67, 23.673], [6.554, 0.564, 21.666], [6.665, 5.632, 19.53], [4.566, 1.692, 20.028], [1.304, 0.612, 23.624], [6.558, 5.814, 21.662], [6.56, 3.093, 21.863], [3.055, 9.818, 23.25], [1.37, 3.36, 17.93], [2.828, 10.159, 15.121], [3.479, 0.681, 13.594], [0.815, 4.332, 16.49], [4.926, 9.613, 20.123], [0.131, 0.395, 15.155], [5.789, 2.446, 15.075], [8.263, 2.643, 14.537], [9.197, 3.63, 14.576], [6.823, 7.812, 17.667], [6.456, 6.497, 17.634], [6.042, 8.69, 18.404], [2.92, 3.451, 14.999], [8.503, 1.298, 14.492], [1.905, 0.153, 12.577], [4.782, 8.456, 19.301], [6.936, 2.997, 14.582], [8.708, 9.532, 14.97], [9.314, 0.281, 14.861], [3.423, 0.601, 17.834], [1.029, 1.568, 17.483], [3.439, 4.6, 15.138]]}, "structure_after_r2SCAN": {"cell_angstrom": [10.5, 10.5, 29.0], "elements": "O O O O O O O O O O Si O O Si O Si O Si Si Si O O Si O Si Si O O O O O O O O O Si Si Si Si O O O O Si Si Si Si O O O O O O Si O Si Si Si O Si Si O O O Si O O O O O O O Hf O O Hf O O O Hf Hf O Hf O Hf Hf Hf Hf O Hf O O Hf O O O Hf Hf Hf O O O O O O O O O O O O Hf Hf O Hf Hf O O O Hf O O Hf O O O O O Hf O O O O O O Hf O O Hf O O O O Hf Nb O Nb O O O B B O B O O B O O B O O B O O O", "tags": "0000001010011001100101110011100000010111111100110101001010111010101111111112112222111122112121221122222111122212112212111111212121221221221122221111111111111111111111", "positions_angstrom": [[5.554, 1.892, 6.296], [6.562, 4.452, 5.788], [10.26, 9.547, 7.734], [0.335, 1.472, 8.853], [4.855, 10.169, 7.661], [3.696, 0.195, 5.32], [9.707, 4.29, 11.754], [0.95, 10.071, 5.407], [9.093, 6.975, 15.069], [6.982, 8.707, 7.762], [5.445, 3.518, 6.591], [5.447, 6.558, 14.963], [1.185, 8.252, 12.276], [2.313, 3.588, 6.224], [0.058, 5.784, 7.999], [3.321, 7.113, 9.317], [3.425, 7.372, 13.483], [0.138, 5.9, 6.385], [1.889, 1.726, 8.456], [4.991, 6.904, 13.436], [4.656, 7.613, 8.566], [1.874, 7.757, 8.794], [2.335, 7.124, 12.308], [8.1, 3.809, 9.632], [2.177, 0.62, 5.78], [10.296, 10.442, 9.062], [4.444, 3.785, 10.737], [3.43, 2.266, 12.391], [8.639, 1.926, 11.476], [8.821, 9.131, 5.703], [3.919, 3.954, 6.133], [5.776, 3.847, 8.181], [0.394, 7.495, 6.035], [2.238, 0.575, 7.389], [6.264, 9.827, 5.52], [5.828, 9.396, 11.75], [7.304, 8.705, 6.148], [0.813, 9.757, 11.799], [1.22, 6.252, 8.983], [2.384, 2.388, 14.78], [8.828, 10.47, 9.772], [6.187, 5.567, 10.157], [3.286, 7.21, 10.951], [3.105, 2.886, 10.944], [7.601, 5.665, 6.231], [6.919, 4.729, 8.985], [8.579, 0.32, 11.353], [5.89, 7.991, 12.596], [7.612, 5.646, 7.853], [2.755, 5.593, 8.95], [9.173, 5.46, 5.784], [7.202, 10.225, 11.928], [2.057, 3.175, 7.772], [10.387, 9.056, 6.191], [0.829, 9.838, 10.178], [5.102, 0.3, 6.177], [5.637, 4.654, 11.404], [5.566, 8.991, 8.527], [0.506, 6.029, 10.394], [8.995, 8.408, 15.756], [8.391, 3.486, 11.203], [7.103, 7.134, 5.694], [5.07, 5.51, 12.618], [1.957, 2.213, 5.358], [0.704, 4.865, 11.496], [1.336, 4.87, 5.874], [5.672, 9.315, 10.12], [6.975, 3.871, 11.921], [1.686, 3.686, 11.002], [1.542, 5.705, 12.634], [2.882, 1.784, 9.756], [4.575, 10.17, 12.443], [4.556, 2.269, 17.975], [8.632, 9.774, 19.301], [5.016, 1.478, 14.516], [1.202, 7.315, 21.991], [5.292, 3.167, 16.168], [3.097, 3.56, 17.611], [8.201, 5.95, 23.467], [9.952, 4.65, 23.096], [4.704, 2.066, 21.994], [4.704, 5.947, 23.463], [9.9, 5.313, 19.503], [8.932, 1.406, 17.508], [1.325, 10.452, 16.347], [6.746, 10.572, 19.491], [6.45, 9.899, 23.093], [6.454, 4.654, 23.094], [7.904, 8.37, 17.027], [7.85, 2.903, 18.138], [6.45, 8.426, 21.701], [7.987, 4.388, 16.842], [1.201, 2.064, 21.995], [9.994, 3.357, 18.756], [1.2, 8.755, 23.516], [8.2, 0.697, 23.47], [9.4, 5.141, 15.777], [10.035, 1.041, 19.127], [9.95, 9.901, 23.094], [2.953, 3.176, 21.71], [9.952, 3.176, 21.708], [8.199, 8.756, 23.513], [4.705, 3.507, 23.52], [3.519, 6.136, 17.485], [0.914, 7.32, 19.783], [4.818, 7.152, 19.819], [10.354, 8.8, 16.652], [4.698, 0.697, 23.466], [9.952, 8.426, 21.704], [2.952, 8.428, 21.704], [6.382, 1.35, 18.024], [8.201, 7.314, 21.989], [2.783, 6.523, 19.204], [8.334, 7.053, 19.81], [4.701, 7.315, 21.989], [2.953, 4.65, 23.096], [0.835, 9.889, 18.739], [1.202, 5.946, 23.464], [1.37, 1.703, 19.889], [4.889, 5.268, 16.38], [8.038, 4.447, 19.652], [9.826, 6.348, 17.81], [9.878, 8.28, 18.656], [9.788, 10.159, 12.222], [8.202, 3.507, 23.52], [5.639, 4.212, 18.497], [9.949, 5.898, 21.508], [3.282, 8.556, 18.728], [8.202, 2.064, 21.996], [1.448, 4.893, 19.19], [1.201, 3.504, 23.524], [2.944, 0.649, 21.509], [8.114, 1.726, 19.936], [2.952, 5.899, 21.51], [9.947, 0.648, 21.511], [2.843, 0.094, 19.491], [4.701, 8.755, 23.517], [6.449, 0.649, 21.51], [6.575, 5.729, 19.391], [4.449, 1.789, 19.886], [1.199, 0.696, 23.468], [6.453, 5.899, 21.506], [6.454, 3.177, 21.707], [2.95, 9.902, 23.094], [1.262, 3.462, 17.738], [2.762, 10.231, 15.057], [3.435, 0.733, 13.526], [0.718, 4.441, 16.3], [4.82, 9.704, 19.979], [0.047, 0.456, 15.016], [5.73, 2.497, 15.002], [8.184, 2.732, 14.408], [9.1, 3.738, 14.431], [6.703, 7.914, 17.511], [6.364, 6.593, 17.513], [5.916, 8.793, 18.236], [2.875, 3.539, 14.852], [8.447, 1.396, 14.332], [1.857, 0.229, 12.529], [4.674, 8.556, 19.143], [6.858, 3.067, 14.503], [8.597, 9.629, 14.814], [9.231, 0.364, 14.708], [3.307, 0.701, 17.692], [0.911, 1.661, 17.343], [3.434, 4.669, 14.996]]}, "run_times": ["melt and quench of 2 cells with the learned potential PET-MAD, 64 runs (166 atoms): 2,622 to 7,358 s each on 4 vCPUs (AMD EPYC, Intel Xeon).", "r²SCAN relaxation, 128 runs (166 atoms): 108 to 1,376 s each on 16 vCPUs (AMD EPYC, Intel Xeon).", "HSE06 single point, 4 runs (166 atoms): 600 to 848 s each on 16 vCPUs (AMD EPYC, Intel Xeon)."]}